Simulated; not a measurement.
{"material": "amorphous Si₆₁Y₃₉ oxynitride with 29% N", "family": "silicate glasses and oxynitrides", "design": {"base": "Si", "second": "Y", "second_percent": 39, "third": null, "third_percent": 0, "fourth": null, "fourth_percent": 0, "nitrogen": 29}, "nominal_atomic_percent": {"N": 17.74, "O": 43.44, "Si": 23.68, "Y": 15.14}, "method": "One cell of this glass, which learned potentials quenched from the melt and DFT then relaxed. One cell's values scatter about the glass's. Springs kept the hot anions from pairing. So fast a quench leaves more disorder than a real glass has, and the composition may really crystallise or unmix. VASP then calculated the cells in r²SCAN+rVV10 at one k-point, without spin. A cell counts as relaxed if no force is over 0.15 eV/Å. A learned potential proposes how the ions follow a strain or a field, and directions in which it slides are pinned. That can leave one cell's modulus a fifth too high. The moduli are Voigt's averages, an upper bound. Neighbours are counted within 1.32 times the cation's usual distance to its three nearest anions, and their means are over the cations. The mean bond length averages each kind of bond's median. The formation energy is from the elements' crystals and molecules, whose runs had their own cutoff and k-meshes, with no correction. The electrons' responses are plain r²SCAN's. The spectrum is of independent electrons on a finer mesh, with the empty bands raised by HSE06's shift. Tauc's line is fitted where α is 30,000 to 200,000 per cm, and no gap is given where it ends well below the cells' lowest transitions. The index is at 633 nm, from ε∞ in a finite field, with that spectrum's dispersion.", "check_against_measurements": {"summary": "Against measurements on dense films and bulk glasses of oxides and oxynitrides, this method's mean error, and its root-mean-square error in a change, were: density 1% low and 5% (45 cases); Young's modulus 18% low and 21% (29 cases); index 1% high and 3% (34 cases); dielectric constant κ 3% low and 37% (76 cases); Tauc gap 13% low and 23% (31 cases, and 1 with no value). Over amorphous materials of all sorts, they were 1% high and 2% for 50 bond lengths, and 1% high and 13% for 53 coordination numbers. No formation energy or thermal conductivity was compared.", "properties": {"density": {"bar": "met", "least_change_taken_as_resolved": "12%"}, "Young's modulus": {"bar": "missed, with an error in a change of 21% (23% among films), against a bar of 11% and 64% for predicting no change", "least_change_taken_as_resolved": "26%"}, "refractive index": {"bar": "missed, with an error in a change of 4.1% among films, against a bar of 3.5% and 19% for predicting no change", "least_change_taken_as_resolved": "7%"}, "dielectric constant κ": {"bar": "missed, with an error in a change of 37% (45% among films), against a bar of 15% and 90% for predicting no change", "least_change_taken_as_resolved": "45%"}, "Tauc gap": {"bar": "missed, with an error in a change of 23%, against a bar of 9% and 39% for predicting no change", "least_change_taken_as_resolved": "26%"}, "mean bond length": {"bar": "missed, with an error in a change of 2.7% among films, against a bar of 2% and 22% for predicting no change", "least_change_taken_as_resolved": "4%"}, "mean coordination number": {"bar": "missed, with an error in a change of 13% (15% among films), against a bar of 10% and 69% for predicting no change", "least_change_taken_as_resolved": "17%"}}}, "atoms_in_the_cell": {"N": 17, "O": 43, "Si": 23, "Y": 15}, "density_g_per_cm3": 3.759, "youngs_modulus_gpa": 81.878, "mean_coordination": 5.026, "mean_bond_length_angstrom": 2.025, "formation_energy_ev_per_atom": -2.732, "static_dielectric_constant": 12.24, "refractive_index": 1.861, "tauc_gap_ev": 4.863, "bulk_modulus_gpa": 90.87, "shear_modulus_gpa": 30.329, "electronic_dielectric_constant": 3.373, "hse06_gap_between_levels_at_gamma_ev": 4.357, "failures": [], "structure_from_the_learned_potential": {"cubic_cell_side_angstrom": 10.886, "positions_angstrom": {"N": [[0.738, 10.43, 2.621], [4.97, 4.663, 9.745], [8.885, 10.157, 6.539], [0.823, 0.191, 5.481], [9.434, 9.342, 4.096], [6.285, 0.659, 3.986], [3.559, 2.16, 8.773], [0.986, 2.851, 7.7], [8.735, 2.898, 7.674], [6.509, 5.525, 0.943], [9.001, 5.89, 10.271], [8.05, 7.463, 5.66], [3.341, 10.007, 10.54], [0.547, 9.931, 10.513], [4.818, 10.468, 2.038], [10.611, 8.093, 6.479], [5.688, 2.794, 0.973]], "O": [[5.393, 3.732, 7.361], [9.711, 3.846, 1.206], [2.307, 7.618, 6.312], [5.893, 9.376, 10.773], [5.065, 2.756, 4.817], [4.145, 8.954, 5.996], [0.786, 5.571, 6.974], [5.969, 0.972, 6.784], [1.566, 5.025, 2.228], [2.349, 9.028, 4.012], [9.574, 9.972, 1.418], [3.038, 4.776, 7.991], [1.875, 7.581, 0.032], [2.538, 3.793, 5.729], [10.105, 3.448, 5.365], [6.323, 5.749, 4.268], [7.759, 2.293, 5.288], [8.87, 5.611, 3.736], [1.718, 8.626, 8.584], [6.356, 9.604, 8.286], [8.461, 9.352, 9.658], [8.203, 1.619, 1.065], [5.987, 8.734, 3.961], [4.181, 7.907, 1.37], [4.017, 4.92, 1.432], [3.746, 6.832, 4.128], [10.243, 1.001, 8.633], [10.818, 1.458, 0.718], [10.405, 3.466, 9.706], [2.627, 2.603, 1.403], [7.891, 4.829, 6.102], [6.614, 1.18, 9.811], [2.925, 0.807, 4.081], [2.104, 4.45, 10.57], [7.816, 3.491, 10.241], [2.957, 10.455, 7.52], [4.092, 7.956, 8.425], [6.825, 7.2, 9.59], [10.84, 7.823, 2.071], [7.889, 7.716, 1.087], [9.947, 2.19, 3.096], [5.682, 6.341, 6.894], [0.86, 6.396, 4.464]], "Si": [[1.709, 4.242, 7.064], [5.371, 4.389, 0.511], [1.961, 9.098, 10.208], [9.244, 4.268, 10.552], [6.202, 1.658, 5.327], [6.925, 8.869, 9.637], [10.295, 9.201, 2.748], [3.074, 8.789, 7.514], [7.839, 6.007, 4.888], [0.129, 10.744, 1.021], [2.533, 4.203, 1.234], [9.233, 8.68, 5.658], [8.692, 3.397, 6.093], [10.275, 2.599, 8.267], [0.722, 6.892, 5.995], [7.554, 6.475, 0.107], [1.674, 10.642, 4.06], [7.005, 2.218, 0.105], [9.604, 2.236, 1.56], [3.242, 8.085, 4.985], [5.772, 10.17, 3.34], [4.483, 9.42, 0.762], [4.276, 3.645, 8.552]], "Y": [[4.693, 4.891, 5.559], [2.587, 1.521, 6.267], [6.248, 8.39, 6.417], [3.324, 6.303, 9.662], [4.703, 0.256, 8.975], [7.962, 0.554, 8.073], [4.468, 1.777, 2.67], [0.148, 10.07, 7.5], [5.917, 6.986, 2.524], [6.881, 5.157, 8.215], [9.87, 8.135, 10.872], [9.528, 0.641, 4.69], [1.69, 2.328, 10.042], [2.051, 7.198, 2.368], [10.623, 4.527, 3.562]]}}, "structure_relaxed_by_dft": {"cubic_cell_side_angstrom": 10.867, "positions_angstrom": {"N": [[0.705, 10.411, 2.61], [4.96, 4.643, 9.734], [8.88, 10.163, 6.527], [0.818, 0.198, 5.461], [9.356, 9.33, 4.074], [6.29, 0.645, 4.01], [3.545, 2.146, 8.752], [0.989, 2.862, 7.681], [8.719, 2.924, 7.677], [6.486, 5.514, 0.952], [8.972, 5.876, 10.244], [8.017, 7.457, 5.693], [3.352, 9.975, 10.514], [0.559, 9.934, 10.469], [4.846, 10.449, 2.03], [10.601, 8.109, 6.424], [5.668, 2.776, 0.974]], "O": [[5.409, 3.696, 7.355], [9.681, 3.844, 1.214], [2.312, 7.622, 6.285], [5.909, 9.36, 10.76], [5.024, 2.725, 4.827], [4.128, 8.981, 5.949], [0.79, 5.59, 6.985], [5.931, 0.952, 6.798], [1.544, 5.014, 2.213], [2.328, 9.014, 3.975], [9.55, 9.937, 1.391], [3.058, 4.772, 7.956], [1.869, 7.562, 0.026], [2.517, 3.808, 5.695], [10.086, 3.46, 5.359], [6.302, 5.733, 4.276], [7.728, 2.289, 5.308], [8.857, 5.636, 3.741], [1.726, 8.578, 8.566], [6.384, 9.592, 8.274], [8.487, 9.307, 9.635], [8.182, 1.61, 1.085], [6.005, 8.706, 3.954], [4.171, 7.888, 1.354], [4.01, 4.9, 1.46], [3.758, 6.831, 4.101], [10.237, 1.012, 8.613], [10.789, 1.461, 0.718], [10.395, 3.467, 9.697], [2.611, 2.591, 1.396], [7.868, 4.829, 6.1], [6.603, 1.159, 9.802], [2.913, 0.802, 4.043], [2.119, 4.457, 10.536], [7.797, 3.474, 10.227], [2.909, 10.443, 7.496], [4.129, 7.985, 8.372], [6.806, 7.183, 9.578], [10.812, 7.797, 2.082], [7.887, 7.701, 1.094], [9.929, 2.191, 3.109], [5.658, 6.297, 6.911], [0.885, 6.382, 4.456]], "Si": [[1.709, 4.252, 7.048], [5.357, 4.372, 0.521], [1.964, 9.082, 10.187], [9.225, 4.261, 10.535], [6.176, 1.644, 5.344], [6.941, 8.848, 9.629], [10.246, 9.182, 2.743], [3.056, 8.78, 7.481], [7.817, 6.008, 4.898], [0.12, 10.723, 1.005], [2.524, 4.195, 1.226], [9.194, 8.678, 5.648], [8.672, 3.401, 6.091], [10.263, 2.615, 8.248], [0.727, 6.892, 5.981], [7.536, 6.459, 0.12], [1.654, 10.627, 4.034], [6.987, 2.201, 0.115], [9.583, 2.235, 1.572], [3.238, 8.086, 4.946], [5.801, 10.147, 3.334], [4.496, 9.402, 0.756], [4.277, 3.627, 8.536]], "Y": [[4.679, 4.864, 5.568], [2.59, 1.527, 6.223], [6.189, 8.342, 6.456], [3.354, 6.315, 9.627], [4.704, 0.25, 8.928], [7.96, 0.562, 8.068], [4.461, 1.766, 2.671], [0.161, 10.064, 7.493], [5.873, 6.956, 2.538], [6.9, 5.111, 8.224], [9.874, 8.087, 10.863], [9.501, 0.644, 4.693], [1.687, 2.323, 10.019], [2.044, 7.172, 2.352], [10.603, 4.536, 3.553]]}}, "run_times": ["melt and quench on the learned potential PET-MAD-S 1.6 (with VASP's single points, to correct its pressure), 6 runs (98 to 103 atoms): 6,109 to 6,696 s each on 4 vCPUs (AMD EPYC).", "r²SCAN+rVV10 relaxation in VASP, 6 runs (98 to 103 atoms): 245 to 929 s each on 16 vCPUs (AMD EPYC, Intel Xeon).", "r²SCAN response to a field in VASP, 4 runs (98 to 103 atoms): 1,301 to 2,375 s each on 16 vCPUs (AMD EPYC, Intel Xeon).", "r²SCAN+rVV10 force constants in VASP, 4 runs (98 to 103 atoms): 450 to 657 s each on 16 vCPUs (AMD EPYC, Intel Xeon).", "r²SCAN+rVV10 elastic constants in VASP, 6 runs (98 to 103 atoms): 620 to 1,909 s each on 16 vCPUs (AMD EPYC, Intel Xeon).", "HSE06 levels in VASP, 4 runs (98 to 103 atoms): 142 to 208 s each on 16 vCPUs (AMD EPYC, Intel Xeon).", "r²SCAN optical spectrum in VASP, 4 runs (98 to 103 atoms): 514 to 759 s each on 16 vCPUs (AMD EPYC, Intel Xeon)."]}